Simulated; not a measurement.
{"series": "AlCpCl2* → AlCpCl* + Cl* (Cp is cyclopentadienyl, C5H5), on the clean faces of conductors", "what_changes": "the face", "about": "These values are gathered from the members' own records, and the series may have further members that aren't given here. A pair of members is compared in the methods that have both. The methods disagree on it if two put it in opposite orders, each by more than any stated margin, and it's otherwise too close to tell if one is within that margin. Signs are counted likewise. A percentage is null where the mean size is within the margin. Agreement between methods doesn't show that they're right.", "quantities": [{"quantity": "the reaction's energy, in eV", "methods_and_checks": ["Plane-wave PAW DFT. rev-vdW-DF2 made the structures and vibrations, from starts that learned potentials proposed, and r²SCAN+rVV10, optB88-vdW and RPBE are single points on those structures. optB88-vdW is close kin to rev-vdW-DF2, so their agreement shows little, and RPBE has no dispersion, so it binds large fragments too weakly. A star marks what is adsorbed. Each fragment is alone in its cell on a clean face, where a film that grows is crowded and rough. Energies are electronic, with no zero-point energy unless they say so. Against 9 binding energies of H, O and small molecules on Ru, Rh and Ir, derived from measurements, the mean absolute error was 0.33 eV (29% of the mean size) in rev-vdW-DF2, 0.49 (43%) in r²SCAN+rVV10, 0.33 (29%) in optB88-vdW and 0.29 (25%) in RPBE. In rev-vdW-DF2, all of them were too strong. RPBE's error is mostly that of NH₃ and two alkanes, which it binds too weakly or not at all. In rev-vdW-DF2, 7 differences between them of over 0.2 eV (0.61 on average) were 25% off, and 100% had the right sign. So rev-vdW-DF2 missed our pass mark (0.2 eV and 25%, with differences under 50% off and 85% right in sign). Trends between faces are barely tested. No measured case had a halogen, a precursor or a large ligand, or was on Mo or a compound. In all 26 whole reactions that were checked against tabulated enthalpies (of metal halides, carbonyls and RuO₄), all four methods put the way from the gaseous precursor to the film too far uphill, by a mean 1.6 to 1.9 eV a molecule (47% to 57% of the mean size). Their spread doesn't show this error, and how it's shared among the steps is unknown."], "members": [{"member": "Al₃Sc(111)", "rev-vdW-DF2": -0.12, "r²SCAN+rVV10": -0.13, "optB88-vdW": -0.09, "RPBE": -0.14}, {"member": "Al₃Ta(110)", "rev-vdW-DF2": 0.49, "r²SCAN+rVV10": 0.54, "optB88-vdW": 0.49, "RPBE": 0.33}, {"member": "Al₃Ti(110)", "rev-vdW-DF2": 0.2, "r²SCAN+rVV10": 0.2, "optB88-vdW": 0.2, "RPBE": 0.06}, {"member": "CoAl(110)", "note": "AlCpCl2* has a ring that lies on the slab, and holds its Al by only one carbon, so it's well on the way to splitting. AlCpCl* has a ring that lies on the slab, and holds its Al by only one carbon, so it's well on the way to splitting.", "rev-vdW-DF2": -0.15, "r²SCAN+rVV10": -0.2, "optB88-vdW": -0.09, "RPBE": -0.15}, {"member": "D0₂₃-ZrAl₃(110)", "rev-vdW-DF2": -0.01, "r²SCAN+rVV10": 0.0, "optB88-vdW": 0.01, "RPBE": -0.13}, {"member": "IrAl(110)", "note": "AlCpCl2* has a ring that lies on the slab, and holds its Al by only one carbon, so it's well on the way to splitting. AlCpCl* has a ring that lies on the slab, and holds its Al by only one carbon, so it's well on the way to splitting.", "rev-vdW-DF2": 0.02, "r²SCAN+rVV10": 0.01, "optB88-vdW": 0.07, "RPBE": -0.01}, {"member": "NiAl(100)", "note": "AlCpCl2* has a ring that lies on the slab, and holds its Al by only one carbon, so it's well on the way to splitting. AlCpCl* has a ring that lies on the slab, and holds its Al by only one carbon, so it's well on the way to splitting.", "rev-vdW-DF2": -0.22, "r²SCAN+rVV10": -0.29, "optB88-vdW": -0.17, "RPBE": -0.05}, {"member": "NiAl(110)", "rev-vdW-DF2": 0.25, "r²SCAN+rVV10": 0.12, "optB88-vdW": 0.35, "RPBE": 0.26}, {"member": "Ni₂Al₃(10-11)", "rev-vdW-DF2": -0.13, "r²SCAN+rVV10": -0.13, "optB88-vdW": -0.09, "RPBE": 0.11}, {"member": "RhAl(110)", "note": "AlCpCl2* has a ring that lies on the slab, and holds its Al by only one carbon, so it's well on the way to splitting. AlCpCl* has a ring that lies on the slab, and holds its Al by only one carbon, so it's well on the way to splitting.", "rev-vdW-DF2": -0.06, "r²SCAN+rVV10": -0.11, "optB88-vdW": -0.01, "RPBE": -0.05}, {"member": "RuAl(100)", "rev-vdW-DF2": 0.45, "r²SCAN+rVV10": 0.54, "optB88-vdW": 0.44, "RPBE": 0.24}, {"member": "RuAl(110)", "note": "AlCpCl2* has a ring that lies on the slab, and holds its Al by only one carbon, so it's well on the way to splitting. AlCpCl* has a ring that lies on the slab, and holds its Al by only one carbon, so it's well on the way to splitting.", "rev-vdW-DF2": 0.29, "r²SCAN+rVV10": 0.37, "optB88-vdW": 0.36, "RPBE": 0.25}, {"member": "γ-TiAl(110)", "rev-vdW-DF2": 0.16, "r²SCAN+rVV10": 0.19, "optB88-vdW": 0.17, "RPBE": 0.07}, {"member": "η₂-CuAl(001)", "rev-vdW-DF2": 0.4, "r²SCAN+rVV10": 0.42, "optB88-vdW": 0.41, "RPBE": 0.03}, {"member": "θ-CuAl₂(001)", "rev-vdW-DF2": 0.12, "r²SCAN+rVV10": 0.11, "optB88-vdW": 0.15, "RPBE": -0.01}, {"member": "θ-CuAl₂(101)", "rev-vdW-DF2": 0.05, "r²SCAN+rVV10": 0.04, "optB88-vdW": 0.07, "RPBE": -0.15}], "agreement": {"margin": 0.05, "all methods but RPBE": {"on_each_member's_sign": {"agree": 12, "disagree": 0, "too_close_to_tell": 4}, "on_each_pair's_order": {"agree": 101, "disagree": 2, "too_close_to_tell": 17}}, "all methods": {"on_each_member's_sign": {"agree": 8, "disagree": 2, "too_close_to_tell": 6}, "on_each_pair's_order": {"agree": 72, "disagree": 16, "too_close_to_tell": 32}}, "r²SCAN+rVV10 against rev-vdW-DF2": {"on_each_member's_sign": {"agree": 13, "disagree": 0, "too_close_to_tell": 3}, "on_each_pair's_order": {"agree": 102, "disagree": 1, "too_close_to_tell": 17}, "mean_difference": -0.00375, "mean_absolute_difference_as_percent_of_the_mean_size": 19.9, "mean_absolute_difference_in_changes_between_members_as_percent_of_their_mean_size": 23.4}, "optB88-vdW against rev-vdW-DF2": {"on_each_member's_sign": {"agree": 12, "disagree": 0, "too_close_to_tell": 4}, "on_each_pair's_order": {"agree": 106, "disagree": 0, "too_close_to_tell": 14}, "mean_difference": 0.0331, "mean_absolute_difference_as_percent_of_the_mean_size": 17.6, "mean_absolute_difference_in_changes_between_members_as_percent_of_their_mean_size": 12.8}, "RPBE against rev-vdW-DF2": {"on_each_member's_sign": {"agree": 8, "disagree": 1, "too_close_to_tell": 7}, "on_each_pair's_order": {"agree": 76, "disagree": 13, "too_close_to_tell": 31}, "mean_difference": -0.0675, "mean_absolute_difference_as_percent_of_the_mean_size": 62.2, "mean_absolute_difference_in_changes_between_members_as_percent_of_their_mean_size": 62.4}}}, {"quantity": "the barrier, as the rise from the reactants to the highest of them, the top and the products, in eV", "methods_and_checks": ["Plane-wave PAW DFT. rev-vdW-DF2 made the structures and vibrations, from starts that learned potentials proposed, and r²SCAN+rVV10, optB88-vdW and RPBE are single points on those structures. optB88-vdW is close kin to rev-vdW-DF2, so their agreement shows little, and RPBE has no dispersion, so it binds large fragments too weakly. A star marks what is adsorbed. Each fragment is alone in its cell on a clean face, where a film that grows is crowded and rough. Energies are electronic, with no zero-point energy unless they say so. Against 15 barriers of small molecules on Ru, Rh, Ir and NiAl, derived from measurements (three are those of functionals that match molecular beams, one of them RPBE), the mean absolute error was 0.41 eV (46% of the mean size) in rev-vdW-DF2, 0.50 (55%) in r²SCAN+rVV10, 0.35 (39%) in optB88-vdW and 0.16 (18%) in RPBE. On average rev-vdW-DF2 put the 7 from the gas 0.56 eV (77%) too low, the 5 splittings on the surface 0.29 eV (31%) too low and the 3 recombinations 0.28 eV (22%) too high. In rev-vdW-DF2, 29 differences between them of over 0.2 eV (0.87 on average) were 58% off, and 86% had the right sign. So rev-vdW-DF2 missed our pass mark (0.2 eV and 25%, with differences under 50% off and 85% right in sign). RPBE met it. Trends between faces are barely tested. No measured case had a halogen, a precursor or a large ligand, or was on Mo or a silicide. In all 26 whole reactions that were checked against tabulated enthalpies (of metal halides, carbonyls and RuO₄), all four methods put the way from the gaseous precursor to the film too far uphill, by a mean 1.6 to 1.9 eV a molecule (47% to 57% of the mean size). Their spread doesn't show this error, and how it's shared among the steps is unknown."], "members": [{"member": "Al₃Sc(111)", "rev-vdW-DF2": 0.13, "r²SCAN+rVV10": 0.19, "optB88-vdW": 0.13, "RPBE": 0.14}, {"member": "Al₃Ta(110)", "rev-vdW-DF2": 0.49, "r²SCAN+rVV10": 0.54, "optB88-vdW": 0.49, "RPBE": 0.33}, {"member": "Al₃Ti(110)", "rev-vdW-DF2": 0.2, "r²SCAN+rVV10": 0.2, "optB88-vdW": 0.2, "RPBE": 0.13}, {"member": "CoAl(110)", "note": "AlCpCl2* has a ring that lies on the slab, and holds its Al by only one carbon, so it's well on the way to splitting. AlCpCl* has a ring that lies on the slab, and holds its Al by only one carbon, so it's well on the way to splitting.", "rev-vdW-DF2": 0.07, "r²SCAN+rVV10": 0.06, "optB88-vdW": 0.1, "RPBE": 0.11}, {"member": "D0₂₃-ZrAl₃(110)", "rev-vdW-DF2": 0.07, "r²SCAN+rVV10": 0.1, "optB88-vdW": 0.07, "RPBE": 0.04}, {"member": "IrAl(110)", "note": "AlCpCl2* has a ring that lies on the slab, and holds its Al by only one carbon, so it's well on the way to splitting. AlCpCl* has a ring that lies on the slab, and holds its Al by only one carbon, so it's well on the way to splitting. On a rigid slab the saddle has no imaginary mode, so its lowest one is left out of the rates.", "rev-vdW-DF2": 0.34, "r²SCAN+rVV10": 0.31, "optB88-vdW": 0.4, "RPBE": 0.43}, {"member": "NiAl(100)", "note": "AlCpCl2* has a ring that lies on the slab, and holds its Al by only one carbon, so it's well on the way to splitting. AlCpCl* has a ring that lies on the slab, and holds its Al by only one carbon, so it's well on the way to splitting.", "rev-vdW-DF2": 0.32, "r²SCAN+rVV10": 0.35, "optB88-vdW": 0.33, "RPBE": 0.34}, {"member": "NiAl(110)", "rev-vdW-DF2": 0.34, "r²SCAN+rVV10": 0.31, "optB88-vdW": 0.39, "RPBE": 0.41}, {"member": "Ni₂Al₃(10-11)", "rev-vdW-DF2": 0.35, "r²SCAN+rVV10": 0.41, "optB88-vdW": 0.35, "RPBE": 0.67}, {"member": "RhAl(110)", "note": "AlCpCl2* has a ring that lies on the slab, and holds its Al by only one carbon, so it's well on the way to splitting. AlCpCl* has a ring that lies on the slab, and holds its Al by only one carbon, so it's well on the way to splitting.", "rev-vdW-DF2": 0.22, "r²SCAN+rVV10": 0.22, "optB88-vdW": 0.26, "RPBE": 0.3}, {"member": "RuAl(100)", "rev-vdW-DF2": 0.45, "r²SCAN+rVV10": 0.54, "optB88-vdW": 0.44, "RPBE": 0.37}, {"member": "RuAl(110)", "note": "AlCpCl2* has a ring that lies on the slab, and holds its Al by only one carbon, so it's well on the way to splitting. AlCpCl* has a ring that lies on the slab, and holds its Al by only one carbon, so it's well on the way to splitting.", "rev-vdW-DF2": 0.29, "r²SCAN+rVV10": 0.37, "optB88-vdW": 0.36, "RPBE": 0.25}, {"member": "γ-TiAl(110)", "rev-vdW-DF2": 0.16, "r²SCAN+rVV10": 0.19, "optB88-vdW": 0.17, "RPBE": 0.11}, {"member": "η₂-CuAl(001)", "rev-vdW-DF2": 0.4, "r²SCAN+rVV10": 0.42, "optB88-vdW": 0.41, "RPBE": 0.1}, {"member": "θ-CuAl₂(001)", "note": "On a rigid slab the saddle has no imaginary mode, so its lowest one is left out of the rates.", "rev-vdW-DF2": 0.4, "r²SCAN+rVV10": 0.28, "optB88-vdW": 0.46, "RPBE": 0.83}, {"member": "θ-CuAl₂(101)", "rev-vdW-DF2": 0.09, "r²SCAN+rVV10": 0.1, "optB88-vdW": 0.08, "RPBE": 0.01}], "agreement": {"margin": 0.05, "all methods but RPBE": {"on_each_member's_sign": {"agree": 16, "disagree": 0}, "on_each_pair's_order": {"agree": 83, "disagree": 3, "too_close_to_tell": 34}}, "all methods": {"on_each_member's_sign": {"agree": 14, "disagree": 0, "too_close_to_tell": 2}, "on_each_pair's_order": {"agree": 66, "disagree": 19, "too_close_to_tell": 35}}, "r²SCAN+rVV10 against rev-vdW-DF2": {"on_each_member's_sign": {"agree": 16, "disagree": 0}, "on_each_pair's_order": {"agree": 89, "disagree": 2, "too_close_to_tell": 29}, "mean_difference": 0.0169, "mean_absolute_difference_as_percent_of_the_mean_size": 15.0, "mean_absolute_difference_in_changes_between_members_as_percent_of_their_mean_size": 34.7}, "optB88-vdW against rev-vdW-DF2": {"on_each_member's_sign": {"agree": 16, "disagree": 0}, "on_each_pair's_order": {"agree": 90, "disagree": 0, "too_close_to_tell": 30}, "mean_difference": 0.02, "mean_absolute_difference_as_percent_of_the_mean_size": 8.3, "mean_absolute_difference_in_changes_between_members_as_percent_of_their_mean_size": 18.9}, "RPBE against rev-vdW-DF2": {"on_each_member's_sign": {"agree": 14, "disagree": 0, "too_close_to_tell": 2}, "on_each_pair's_order": {"agree": 73, "disagree": 11, "too_close_to_tell": 36}, "mean_difference": 0.0156, "mean_absolute_difference_as_percent_of_the_mean_size": 43.3, "mean_absolute_difference_in_changes_between_members_as_percent_of_their_mean_size": 113.6}}}]}